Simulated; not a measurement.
{"formula": "CrSi4O10", "space_group": "P-1", "property": "effective masses", "method": {"name": "r²SCAN+U without spin–orbit coupling or phonons, as the bare bands' conductivity masses, averaged over each edge's carriers at 300 K", "program": "The DFT code and BoltzTraP2 26.3.1"}, "notes": ["A carrier's mass is the harmonic mean over directions.", "The distance to the next band is the least at one k-point, among the states within 0.1 eV of the edge.", "A density-of-states mass is that of one band with both spins which would hold as many carriers.", "The moments are held in their order, which a real crystal may have lost at 300 K. Another order, even of nearly the same energy, can halve or double a heavy mass.", "Values are capped at 50 mₑ. A heavier mass is only rough, and the interpolation's noise can make it far too light.", "These masses can depend strongly on the U, and with the same U two codes differed by a quarter in one of our tests. Real carriers in such a crystal may hop as small polarons, which are left out.", "Coordinates of k are in the reciprocal axes of the conventional cell.", "The remaining notes are on the crystal's structure and ground state.", "In our tests on oxides, the gap in r²SCAN with a U missed measured ones by 0.5 eV on average, and was about as often too wide as too narrow.", "r²SCAN+U can choose the wrong magnetic order, or give one to a crystal that really has none."], "caution": "Some of these results are doubtful; see the notes after them.", "values": {"electron_mass_mₑ": "over 50", "electron_masses_by_direction_mₑ": {"at 16° from [110]": "over 50", "at 5° from [1−1−1]": "over 50", "at 17° from [101]": "over 50"}, "electron_density_of_states_mass_mₑ": 18, "effective_density_of_conduction_states_at_300_K_per_cm3": 1.9e+21, "conduction_bottom_at": "zone-boundary point k = (0, 0.5, 0)", "distance_to_the_next_conduction_band_of_its_spin_eV": 0.02, "distance_to_the_conduction_bottom_of_the_other_spin_eV": 1.18, "hole_mass_mₑ": 39, "hole_masses_by_direction_mₑ": {"at 14° from [111]": 20, "at 5° from [1−11]": 50, "at 20° from [10−1]": "over 50"}, "hole_density_of_states_mass_mₑ": 9.9, "effective_density_of_valence_states_at_300_K_per_cm3": 7.8e+20, "valence_top_at": "zone-boundary point k = (0, 0, 0.5)", "distance_to_the_next_valence_band_of_its_spin_eV": 0.03, "distance_to_the_valence_top_of_the_other_spin_eV": 1.0}, "structure": {"cell": {"a": 7.128, "b": 8.086, "c": 9.506, "alpha": 109, "beta": 102.49, "gamma": 108.19}, "sites": [["Cr", "2i", 0.2195, 0.1769, 0.0865], ["Si", "2i", 0.0985, 0.8992, 0.2626], ["Si", "2i", 0.2709, 0.6012, 0.2513], ["Si", "2i", 0.3318, 0.1193, 0.7721], ["Si", "2i", 0.4737, 0.7993, 0.611], ["O", "2i", 0.1039, 0.1103, 0.6862], ["O", "2i", 0.0684, 0.9657, 0.1141], ["O", "2i", 0.1059, 0.6919, 0.2055], ["O", "2i", 0.1519, 0.3742, 0.1316], ["O", "2i", 0.3456, 0.9206, 0.6803], ["O", "2i", 0.3235, 0.6351, 0.4352], ["O", "2i", 0.3189, 0.0551, 0.4036], ["O", "2i", 0.3591, 0.1516, 0.9559], ["O", "2i", 0.5157, 0.3003, 0.7782], ["O", "2i", 0.5549, 0.7129, 0.7291]], "relaxed_in": "r²SCAN+U (U = 1 eV on Cr)", "starting_structure": "a calculated one from the Materials Project"}, "ground_state": {"method": "r²SCAN+U", "program": "dft", "energy_above_hull_meV_per_atom": 95, "magnetic_order": "ferromagnetic", "kind_of_order_is_decided_in_this_method": false}, "notes_on_the_results": {"notes": ["Electrons, whose edge lies at the zone-boundary point k = (0, 0.5, 0): 110 mₑ at 16° from [110], 480 at 5° from [1−1−1] and 550 at 17° from [101], with a harmonic mean of 240. Their density-of-states mass, that of one band with both spins which would hold as many carriers as all their valleys do, is 17.7 mₑ. At the edge's own wavevector, the next band of its spin lies 0.03 eV higher. Among the states within 0.1 eV of the edge, that vertical distance falls to about 0.02 eV. The other spin's edge lies about 1.18 eV higher.", "Holes, whose edge lies at the zone-boundary point k = (0, 0, 0.5): 20.4 mₑ at 14° from [111], 49.5 at 5° from [1−11] and 130 at 20° from [10−1], with a harmonic mean of 38.9. Their density-of-states mass, that of one band with both spins which would hold as many carriers as all their valleys do, is 9.91 mₑ. At the edge's own wavevector, the next band of its spin lies 0.15 eV lower. Among the states within 0.1 eV of the edge, that vertical distance falls to about 0.03 eV. The other spin's edge lies about 1.00 eV lower.", "The gap of these bands, 2.05 eV, is well under HSE06's, 3.72, but HSE06 can overstate the gaps of such compounds, so either may be the nearer.", "The remaining notes are on the crystal's structure and ground state.", "The crystal's relaxation moved far from the starting structure.", "The magnetic order is undecided, since the lowest states are too close to rank with confidence."], "on_the_method": {"known_error": "We have no test on magnets or on bands as narrow as its electrons' and holes', whose masses depend strongly on the functional and the U, and whose real carriers often hop as small polarons."}}, "run_times": {"this_property": ["r²SCAN+U single point with band energies, 5 runs (30 atoms, 100 k-points, spin-polarised): from 27 s (bands at 1 k-point) to 2.0 min (bands at 320 k-points) on 16 vCPUs, summing to 4.8 min.", "BoltzTraP2, band interpolation and Boltzmann transport (30 atoms, 8 bands, 69 irreducible k-points): 4 s on 4 vCPUs (AMD EPYC).", "Together these used 78 vCPU-minutes."]}}